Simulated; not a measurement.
{"step": "CHCC* → CCC* + H*", "face": "θ-CuAl₂(001)", "about": "Part of a network of reactions for the thermal atomic layer deposition of CuAl2 on itself. The slab was cut from the crystal at rev-vdW-DF2's lattice (a = 6.044, c = 4.870 Å), and is 7.1 Å thick, with its lowest 55% of atoms held and Al outermost. In rev-vdW-DF2 it had the lowest surface energy of 29 endings of 9 low-index faces that aren't polar, each in its smallest cell, at chemical potentials midway between those of the film's equilibria with its two neighbouring solids. In rev-vdW-DF2's tests of this slab with Cl, CO and an adatom, a finer k-mesh than the energies' moved an energy of adsorption by up to 0.07 eV (5.8%), a wider cell (where the site was the same) by 0.02 eV (1.8%), and more held layers by 0.10 eV (8.0%), where the percentages are of those energies' mean size. The film is taken to be this form of the crystal, though it may grow in another, or be amorphous.", "method": "Plane-wave PAW DFT in our DFT code. rev-vdW-DF2 made the structures and vibrations, from starts that learned potentials proposed, and r²SCAN+rVV10, optB88-vdW and RPBE are single points on those structures. optB88-vdW is close kin to rev-vdW-DF2, so their agreement shows little, and RPBE has no dispersion, so it binds large fragments too weakly. A star marks what is adsorbed. Each fragment is alone in its cell on a clean face, where a film that grows is crowded and rough. Energies are electronic, with no zero-point energy unless they say so. The slab is Al64Cu24, with its lowest 48 atoms held, in a cell of 1.46 nm² by 22.5 Å, with a dipole correction. Its k-mesh is 3×3 for structures and 3×3 for energies, which are extrapolated from a Gaussian smearing of 0.2 eV. Each energy had a search for lower electronic states. rev-vdW-DF2's also tested for a magnet, and the other methods have spin only where it found one. Wavenumbers are with the slab held still, so by the reduced mass the stretch of a bond to one of its atoms is too low, by up to about half where that atom is much the lighter. Reactants and products are each at their lowest found, and apart, from runs that aren't among those timed here. Atoms count as bonded within 1.22 times the sum of their covalent radii plus 0.1 Å, and hollows of different stacking aren't told apart.", "search": "The learned potential PET-MAD began 18 scans and 40 guesses with the bonds half made, and refined the lowest, which it also tried at 24 other places. Another learned potential climbed from 32 copies of the lowest tops. DFT tried 4 of the lowest paths, and a lower one may exist. Moves between sites and conformers are taken to be faster than the step. One calculator jumped between all these structures, which is the likely cause of any warning on its trajectory's energy.", "known_errors": ["Against 15 barriers of small molecules on Ru, Rh, Ir and NiAl, derived from measurements (three are those of functionals that match molecular beams, one of them RPBE), the mean absolute error was 0.41 eV (46% of the mean size) in rev-vdW-DF2, 0.50 (55%) in r²SCAN+rVV10, 0.35 (39%) in optB88-vdW and 0.16 (18%) in RPBE. On average rev-vdW-DF2 put the 7 from the gas 0.56 eV (77%) too low, the 5 splittings on the surface 0.29 eV (31%) too low and the 3 recombinations 0.28 eV (22%) too high. In rev-vdW-DF2, 29 differences between them of over 0.2 eV (0.87 on average) were 58% off, and 86% had the right sign. So rev-vdW-DF2 missed our pass mark (0.2 eV and 25%, with differences under 50% off and 85% right in sign). RPBE met it. Trends between faces are barely tested. No measured case had a halogen, a precursor or a large ligand, or was on Mo or a silicide.", "A random 162 steps were searched again on PET-MAD alone, about three times as hard and from another seed. In rev-vdW-DF2 its top was over 0.1 eV lower (about 14% of a typical barrier) in 24, and that much higher in 11. Only 10 of the lower ones were converged saddles that lead to the products, and those were at most 0.5 eV lower.", "As a test of the program alone, VASP made r²SCAN+rVV10 single points on the same structures for 1099 steps of smaller fragments without spin. Its barriers differed from our DFT code's by a mean 0.004 eV (0.6% of their mean size), and by at most 0.03."], "outcome": "The top is a saddle that was converged on DFT's forces, with a negative curvature along its mode. DFT relaxations from its two sides gave the structures before and after it. Those could stop at 0.05 eV/Å, so either may be a shelf and no true minimum.", "top_above_the_reactants_eV": {"rev-vdW-DF2": 1.96, "r²SCAN+rVV10": 2.03, "optB88-vdW": 2.05, "RPBE": 2.07, "range": "0.11 eV, 5% of their mean size (0.09 eV without RPBE)"}, "reaction_energy_eV": {"rev-vdW-DF2": 0.94, "r²SCAN+rVV10": 1.07, "optB88-vdW": 0.85, "RPBE": 0.96, "range": "0.22 eV, 23% of their mean size (0.22 eV without RPBE)", "signs": "agree"}, "rates": {"about": "By transition-state theory, at kT/h over the highest in free energy of the top and the two sides, with no tunnelling, diffusion or count of equivalent paths. Where two fragments meet, a constant is per site, and is to be multiplied by both coverages. The adsorbate's atoms vibrate harmonically on a rigid slab, with imaginary modes and those under 50 cm⁻¹ raised to that, which understates the entropy of what is loosely bound.", "°C": [200, 300, 400], "forward": {"rev-vdW-DF2_zero_point_change_to_the_top_eV": -0.2, "rev-vdW-DF2_prefactor_over_the_top_at_300_°C_per_s": "1.1e+13", "log10_rate_constant_per_s": {"rev-vdW-DF2": [-5.8, -2.5, -0.1], "r²SCAN+rVV10": [-6.6, -3.1, -0.6], "optB88-vdW": [-6.7, -3.2, -0.7], "RPBE": [-6.9, -3.4, -0.9], "range": [1.1, 0.9, 0.8], "range_without_RPBE": [0.9, 0.7, 0.6]}}, "backward": {"rev-vdW-DF2_zero_point_change_to_the_top_eV": -0.08, "rev-vdW-DF2_prefactor_over_the_top_at_300_°C_per_s": "8.4e+12", "log10_rate_constant_per_s": {"rev-vdW-DF2": [2.9, 4.7, 6.0], "r²SCAN+rVV10": [3.5, 5.2, 6.4], "optB88-vdW": [1.1, 3.2, 4.7], "RPBE": [2.0, 3.9, 5.3], "range": [2.4, 2.0, 1.7], "range_without_RPBE": [2.4, 2.0, 1.7]}}}, "in_rev-vdW-DF2": {"apart": {"CHCC*": "C to 2 Al (×2)", "CCC*": "C to 2 Al (×3)", "H*": "H to 1 Al"}, "along_the_path": {"before": {"eV_against_the_top_on_the_structures_mesh": -1.95, "parting_C3–H4_Å": 1.09, "bonded": "C to 3 Al; C to 1 Al"}, "top": {"eV_against_the_top_on_the_structures_mesh": 0.0, "parting_C3–H4_Å": 1.67, "bonded": "C to 3 Al; C to 1 Al (×2); H to 1 Al and 1 Cu"}, "after": {"eV_against_the_top_on_the_structures_mesh": -0.54, "parting_C3–H4_Å": 2.9, "bonded": "C to 3 Al; C to 1 Al; C to 2 Al; H to 1 Al and 1 Cu"}}, "at_the_top": {"bonds_to_the_slab_Å": {"C1–Al(s)": [2.02, 2.03, 2.06], "C2–Al(s)": [2.45], "C3–Al(s)": [1.95], "H4–Cu(s)": [1.73], "H4–Al(s)": [2.0]}, "own_bonds_Å": {"C1–C2": 1.36, "C2–C3": 1.29}, "bader_charge_e": "not given, as its basins were doubtful", "work_function_eV": {"clean": 4.06, "with_it": 4.44}, "d_band_centre_of_the_bonded_atoms_when_clean_eV": -3.8, "largest_move_of_a_slab_atom_Å": 0.69, "wavenumbers_cm-1": "772i 207 261 357 395 445 472 552 623 781 1181 1715", "structure_Å": "C1 0.00 0.00 1.23; C2 -0.73 0.98 1.84; C3 -1.46 2.04 1.97; H4 -0.80 2.91 0.71; Al(s) -1.46 -0.71 0.01; Al(s) 0.71 1.40 -0.10; Al(s) 1.32 -1.31 0.44; Al(s) -2.73 2.40 0.54; Cu(s) -0.42 3.42 -0.90"}}, "notes_on_the_results": {"doubts": ["CHCC* moves an atom of the slab by 0.84 Å, so it doesn't simply lie on the face as that was cut.", "CCC* moves an atom of the slab by 0.86 Å, so it doesn't simply lie on the face as that was cut."]}, "run_times": ["a search for a fragment's poses with the learned potential PET-MAD (92 atoms): 325 s on 16 vCPUs (AMD EPYC).", "a search for a step's saddles with the learned potential PET-MAD (92 atoms): 502 s on 16 vCPUs (AMD EPYC).", "rev-vdW-DF2 search for a saddle and its ends in our DFT code, with the learned potential PET-MAD choosing the steps, 2 runs (92 atoms): 792 to 1,351 s each on 16 vCPUs (AMD EPYC).", "rev-vdW-DF2 relaxation of a slab in our DFT code (88 atoms): 45 s on 16 vCPUs (AMD EPYC).", "rev-vdW-DF2 single point on a slab in our DFT code, with a search for lower electronic states, 3 runs (88 to 92 atoms): 23 to 280 s each on 16 vCPUs (AMD EPYC).", "r²SCAN+rVV10 single point on a slab in our DFT code, with a search for lower electronic states, 2 runs (88 to 92 atoms): 96 to 183 s each on 16 vCPUs (AMD EPYC).", "optB88-vdW single point on a slab in our DFT code, with a search for lower electronic states, 2 runs (88 to 92 atoms): 29 to 59 s each on 16 vCPUs (AMD EPYC).", "RPBE single point on a slab in our DFT code, with a search for lower electronic states, 2 runs (88 to 92 atoms): 28 to 49 s each on 16 vCPUs (AMD EPYC).", "searches for saddles and their ends with a learned potential, and not DFT (92 atoms): 12 s on one shared H100.", "rev-vdW-DF2 force constants of an adsorbate by finite differences in our DFT code (92 atoms): 752 s on 16 vCPUs (AMD EPYC)."]}